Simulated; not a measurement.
{"formula": "BaMg4Ag2", "space_group": "R-3m", "property": "optical response and colour of a metal", "method": {"name": "r²SCAN", "program": "dft", "known_error": "In our tests on 21 metals, its reflectance near 633 nm missed the measured one by 4 percentage points in the median, but by 19 to 28 in copper, TiN and AuAl₂, and in an earlier test by 38 in VN."}, "notes": ["The spectrum is that of independent particles, without local fields or spin–orbit coupling. The free electrons' damping isn't calculated, but taken as 0.1 eV. The transitions between bands are smeared by 0.1 eV, and their lifetimes, which would smooth peaks and dips, are left out.", "A reflectance is a flat surface's at normal incidence, and the colour is that of its mirror reflection in daylight. They and ε are means over polarisations. The film is free-standing and has that mean ε, and the sunlight is AM1.5G. The sphere is far smaller than the wavelength, and a value for a range is a mean over photon energy.", "r²SCAN puts the filled d bands of Ag too high, so any transitions from them begin too low, in a true metal by some tenths of an eV.", "The lowest plasmon is taken as the first energy at which ε₁ rises through zero with an ε₂ under 2, or under 5 if that zero is sharp. The strongest peak of energy loss can lie far higher. Over 8 eV ε₁ often grazes zero, so the plasmon can be many eV wide, and another zero could have counted. Its energy hasn't been tested against measurement."], "caution": "The crystal's structure or ground state is in some doubt; see the notes after the results.", "structure": {"cell": {"a": 4.852, "c": 26.922}, "sites": [["Ba", "3a", 0, 0, 0], ["Mg", "6c", 0, 0, 0.1397], ["Mg", "6c", 0, 0, 0.4355], ["Ag", "6c", 0, 0, 0.2414]], "relaxed_in": "r²SCAN", "starting_structure": "a calculated one from the Alexandria database"}, "values": {"unscreened_plasma_energy_of_free_electrons_eV": 5.03, "least_unscreened_plasma_energy_over_polarisations_eV": 2.93, "polarisation_of_plasmon_and_onset": "across c", "lowest_plasmon_eV": 8.32, "interband_onset_eV": null, "reflectance_percent": {"450 nm": 75, "550 nm": 76, "633 nm": 72, "650 nm": 70}, "permittivity_at_633_nm": {"ε1": -16, "ε2": 21}, "interband_ε2": {"0.5 eV": 53, "0.75 eV": 33, "1 eV": 24, "1.25 eV": 23, "1.5 eV": 24, "2 eV": 19, "3 eV": 3.9, "5 eV": 1.8}, "plasmonic_quality_−ε1/ε2_at_633_nm": 0.77, "colour_CIELAB": {"L*": 90, "a*": -2, "b*": 0, "C*": 2}, "sunlight_absorbed_by_an_opaque_piece_percent": 27, "daylight_through_a_10_nm_film_percent": 27, "width_of_hyperbolic_range_eV": 0.0, "absorption_of_a_small_sphere_in_water_um2_per_um3": {"400 to 700 nm": 17, "700 to 1350 nm": 4.6}, "mean_interband_ε2_from_800_to_2500_nm": 29}, "ground_state": {"method": "r²SCAN", "program": "dft", "energy_above_hull_meV_per_atom": 44, "magnetic_order": "none"}, "notes_on_the_results": {"notes": ["The free electrons' plasma energy is 5.03 eV (5.8 across c and 2.9 along c). The plasmon is given for light polarised across c, where the crystal conducts best. With the transitions between bands, the lowest plasmon lies at 8.32 eV, where that polarisation's ε₁ rises through zero and ε₂, with the free electrons' part, is 0.72.", "Up to 8 eV, the mean ε₂ of the transitions between bands has a local peak of 2.3 at 5.6 eV. For light polarised across c, the ε₂ of the transitions between bands is already over 1 at 0.3 eV, the lowest energy that is looked at, so no onset is given. A clear window, in which it stays under 1 just above the plasmon, is looked for only where the plasmon lies under 5 eV.", "At 633 nm, by axis, ε is −19 + 20i across c and −9.3 + 23i along c. Depending on the polarisation, it reflects 75% across c and 65% along c, a contrast of 11 points by the unrounded values.", "Between 0.5 and 5 eV, a small sphere of it in water absorbs with its most prominent peak at 4.56 eV, where its cross-section for each volume is 167 μm² per μm³ and ε is −3.6 + 2.8i for the polarisation that absorbs most. The sphere's plasmon needs ε₁ near −3.5 and a small ε₂.", "From 0.49 eV to 1.33 eV, ε₁ is negative for one polarisation and positive for another. But to count as hyperbolic it has to be larger in size than ε₂ in both, and no such range is 0.05 eV wide. Within that stretch it comes nearest at 0.95 eV, where ε is −45 + 21i across c and 12 + 41i along c.", "The remaining notes are on the crystal's structure and ground state.", "The crystal lies 44 meV per atom above another structure of this formula, one from Alexandria in space group P4_2/mnm."]}, "run_times": {"this_property": ["r²SCAN single point with independent-particle optics (7 atoms, 392 k-points, 101 bands, k·p interpolation between the k-points): 58 s on 4 vCPUs (Intel Xeon)."]}}